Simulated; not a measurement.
{"material": "amorphous Zr₅₀Si₃₁Al₁₉", "nominal_atomic_percent": {"Al": 19.0, "Si": 31.0, "Zr": 50.0}, "how_its_cells_were_made": "The learned potential PET-MAD-S 1.6 cooled 6 melts of about 100 atoms (starting temperature 2300 to 2900 K) at 26 to 31 K/ps, with its pressure corrected to DFT's, to 45% of their starting temperature, and then to 300 K in a few ps. VASP, in r²SCAN at one k-point, without spin, then relaxed each glass's atoms and volume at 0 K. So fast a quench leaves more disorder than a real glass has, and the composition may really crystallise or unmix.", "cell": "Number 6 of 6. One cell's values scatter about the glass's.", "atoms_in_the_cell": {"Al": 20, "Si": 32, "Zr": 52}, "structure": {"method": "A learned potential's quench, relaxed in r²SCAN by VASP.", "cubic_cell_side_angstrom": 12.526, "positions_angstrom": {"Al": [[3.6, 3.79, 11.68], [3.0, 6.0, 0.63], [3.95, 10.69, 2.53], [3.36, 8.82, 4.32], [9.33, 6.9, 10.48], [0.75, 7.04, 12.17], [6.62, 8.69, 7.63], [1.48, 9.36, 11.09], [2.29, 8.81, 8.69], [9.99, 11.95, 10.26], [8.39, 3.87, 4.42], [4.0, 12.36, 10.97], [11.98, 11.03, 11.64], [9.3, 6.49, 8.0], [10.6, 8.84, 11.5], [3.85, 1.51, 6.67], [2.84, 3.76, 1.67], [7.69, 4.49, 8.74], [8.09, 4.8, 11.36], [11.57, 12.17, 1.44]], "Si": [[9.62, 5.82, 5.4], [10.2, 1.8, 9.49], [11.52, 0.69, 3.81], [5.98, 4.91, 3.55], [7.26, 9.39, 10.86], [2.01, 1.83, 12.1], [7.45, 9.34, 2.18], [10.69, 3.63, 12.18], [7.81, 1.85, 9.01], [1.66, 3.74, 3.9], [6.01, 1.05, 4.86], [5.03, 1.09, 8.83], [2.83, 0.37, 2.97], [1.43, 12.47, 10.37], [4.86, 7.49, 12.06], [6.85, 0.2, 0.42], [1.19, 11.27, 6.41], [1.74, 6.59, 7.88], [8.26, 11.09, 5.38], [11.08, 1.32, 6.11], [8.84, 0.4, 1.87], [10.31, 5.25, 2.93], [5.02, 4.8, 8.36], [11.17, 8.53, 7.29], [4.4, 9.77, 7.06], [0.91, 4.71, 9.08], [9.69, 8.45, 1.62], [12.42, 3.17, 7.33], [4.8, 4.71, 5.74], [0.85, 5.94, 4.79], [1.24, 7.99, 3.28], [8.4, 4.65, 1.37]], "Zr": [[4.72, 9.41, 9.85], [11.2, 7.61, 4.0], [1.97, 11.7, 0.5], [6.85, 12.0, 10.23], [5.54, 10.31, 0.23], [11.65, 3.7, 4.66], [3.36, 6.01, 3.77], [8.11, 6.82, 3.24], [10.29, 2.68, 2.04], [6.61, 11.77, 3.01], [8.84, 10.8, 0.2], [6.44, 6.77, 9.79], [8.62, 1.87, 11.76], [12.15, 7.3, 9.53], [3.71, 11.6, 5.18], [11.1, 11.07, 5.86], [2.3, 4.29, 6.56], [0.47, 5.58, 2.11], [7.61, 7.43, 0.17], [0.95, 10.87, 3.6], [9.56, 3.36, 7.06], [0.82, 1.84, 2.08], [10.77, 4.37, 9.68], [4.41, 1.4, 0.85], [9.77, 10.59, 3.24], [6.21, 11.82, 6.98], [4.23, 7.12, 7.08], [7.02, 6.01, 6.2], [1.11, 8.51, 6.1], [6.14, 9.25, 4.81], [12.37, 10.43, 8.81], [9.18, 0.0, 7.64], [4.13, 2.66, 3.93], [12.21, 9.2, 1.28], [11.94, 1.34, 11.57], [8.83, 1.08, 4.64], [0.76, 4.26, 11.78], [12.37, 0.75, 8.34], [10.58, 6.2, 0.39], [2.64, 2.43, 9.39], [6.42, 2.75, 6.86], [6.99, 2.44, 2.35], [11.85, 5.81, 6.93], [1.31, 1.32, 5.37], [3.15, 6.24, 10.19], [5.7, 4.87, 0.76], [8.93, 8.51, 5.91], [5.32, 7.71, 2.24], [2.71, 8.65, 1.07], [3.0, 11.74, 8.31], [5.89, 3.05, 10.45], [9.17, 9.46, 8.97]]}}, "density": {"method": "The volume that VASP's r²SCAN gave after the learned potential's quench.", "known_error": "Against 31 measured amorphous metals it was 3% high on average, and its root-mean-square error in a change was 9%.", "g_per_cm3": 5.22}, "resistivity": {"method": "Calculated by the Kubo–Greenwood formula, in r²SCAN without spin, by our plane-wave PAW DFT code, at 500 eV on a shifted 3×3×3 mesh. The formula's delta function is broadened to a half-width of 0.1 eV at 1/e of its height. The conductivity is averaged over the axes. The structure is VASP's relaxed one, with no thermal motion, so the temperature enters only by the Fermi function. Spin–orbit coupling, localisation beyond the cell, and a real sample's impurities, voids and surfaces are left out.", "known_error": "It narrowly missed our bar on 93 measured amorphous metals with under 40% of Mn, Fe and Co. It was about 10% low on average, and the root-mean-square error of the logarithm was 26% (32% among films), against 53% for one constant. By a split made afterwards, the 71 that are based on transition metals give 21% against 28%, with 83% of clearly different pairs in the right order, where our bar is 85%. All ten that measure over 300 µΩ cm came out at 0.4 to 0.7 of that. Only one of the 93 held nitrogen, and none was a boride or phosphide of an early transition metal.", "cautions": ["Some of these results are doubtful; see the notes after them."], "at_300_k_microohm_cm": 241.0, "at_other_broadenings_microohm_cm": {"0.05 eV": 270.0, "0.2 eV": 220.0, "0.4 eV": 208.0}, "notes_on_the_results": {"cautions": ["In this cell, the program found no broadening at which the conductivity is level at 300 K.", "The ten checked alloys that were calculated at over 200 µΩ cm came out at 0.5 to 1.4 of their measured values, and mostly too low."]}}, "density_of_states": {"method": "Our sums over the same levels, in r²SCAN without spin, by our plane-wave PAW DFT code, each broadened by exp(−x²/s²) with s = 0.15 eV, and counting both spins.", "known_error": "It wasn't checked against measurements. A measured Sommerfeld coefficient is larger than the bare one, by the electrons' coupling to vibrations and spins.", "at_the_fermi_level_per_ev_and_atom": 0.51}, "run_times": ["r²SCAN ground state and Kubo–Greenwood sums in our DFT code (104 atoms): 144 s on 16 vCPUs (AMD EPYC)."]}